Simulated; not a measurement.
{"title": "Selective deposition: HfCl₄ [hafnium tetrachloride] on a layer of the inhibitor SiMe₂(NMe₂)₂ [bis(dimethylamino)dimethylsilane] on amorphous TiO₂ with 4.1 OH per nm²", "layer": {"each_molecule_binds_by": "SiMe₂(NMe₂)₂ + H* → SiC₄H₁₂N* + C₂H₇N", "molecules_in_the_full_cell": 3, "molecules_per_nm2": 2.0, "note": "The layer is taken as given here, whether or not it would form and last at a process's temperature."}, "notation": "A star marks what is bound to the surface, and an inhibitor's group is written as its formula in square brackets.", "series": [{"series": "Selective deposition: HfCl₄ [hafnium tetrachloride] on a layer of SiMe₂(NMe₂)₂ [bis(dimethylamino)dimethylsilane] on each surface", "what_changes": "the surface"}, {"series": "Selective deposition: each precursor on a layer of SiMe₂(NMe₂)₂ [bis(dimethylamino)dimethylsilane] on amorphous TiO₂ with 4.1 OH per nm²", "what_changes": "the precursor"}, {"series": "Selective deposition: HfCl₄ [hafnium tetrachloride] on a layer of each inhibitor on amorphous TiO₂ with 4.1 OH per nm²", "what_changes": "the inhibitor"}], "method": {"slab": "The slab is a free film of fixed area, which a learned potential quenched from the melt and r²SCAN+rVV10 relaxed. Its lower part is held, and its back is bare. r²SCAN+rVV10 chose the places of three split water molecules on top, and found none of the potential's annealed forms lower. Learned potentials proposed the layer's packing. For this record DFT relaxed all but the 47 held atoms of the slab's 168 (Ti₃₆Si₃C₁₂H₃₉N₃O₇₅), in a periodic cell of 13.00 by 13.00 Å at 120° (1.46 nm²) that is 30 Å high. Those atoms and that height are the full layer's.", "dft": "Plane-wave PAW DFT, with a cutoff of 540 eV (around which the plane waves fade out), the Γ point alone, Gaussian smearing of 0.01 eV and a dipole correction. Each gas is one molecule in a box, at the same cutoff. Structures were converged on r²SCAN+rVV10's own forces, to 0.05 eV/Å, or at worst 0.1, unless a doubt says otherwise, by our optimiser, in which a learned potential only chooses the next point. Each energy is then a single point with a search for lower electronic states, magnetic ones included. The values in HSE06-D3(BJ), optB88-vdW and rev-vdW-DF2 are such single points on r²SCAN+rVV10's structures, and not those methods' own minima or saddles.", "search": "The structures were proposed by the potential PET-MAD (PET-MAD-S 1.6, learned from r²SCAN without spin), with D3(BJ) added. For binding, the whole precursor was dropped on the layer from up to 32 starts, and the lowest were briefly annealed with the layer. A reaction's own start counts as bound too, unless the potential's way in to it has a hump that would hinder it. A lower start behind such a hump is noted, or listed as a reaction if it binds by over 1.8 eV. Each search's energies count from the lowest, in DFT, of a few forms of the layer alone, among them any lower one that it had itself made. These reactions were searched, unless a note says otherwise: the sort that is fastest on the clean face and up to two others, at the roomiest places that the layer leaves, and the likeliest of a few sorts of attack on the inhibitor. For each, the precursor was lowered into the layer from up to 32 starts, held with its bonds half made, and annealed. The lowest structures were climbed to saddles, or scanned along those bonds. Where the top was low, the precursor was also drawn back out by stages, to look for a higher point on its way in. DFT then converged the best path's top and its products, but didn't follow the path between them. A saddle has a negative curvature in DFT along the reacting bonds, and may have soft unstable motions besides. Where none was reached, the top is a structure that springs held, without the springs' energy, which can lie above or below the true saddle. Where the way in has a top too, the values are for the one whose free energy at 500 K is estimated to be higher, and each rate takes whichever is higher by its own method and temperature. A second learned potential also annealed some of the best structures, and its structure is used where DFT found that clearly lower. A lower pose or path, or another reaction altogether, may exist.", "warnings": "The optimiser's points go through the program's interface for dynamics, which can warn of a trajectory's energy whenever the search jumps to an unrelated structure. A real change of electronic state at a given structure shows against its single point, and is then listed as a doubt.", "states": "All of these are r²SCAN+rVV10's, unless a key names another method. An atom's number is its place in the cell, and a bonded neighbour is any atom within about 1.3 times the sum of the covalent radii, which at a saddle can be a mere contact. Energies count from the surface before the step, with any arriving gas far away. A slab's gap and edges are those of the whole thin slab at its k-points, surface states and underside included, so they aren't the material's own. The dipole is the whole cell's, and is positive where its positive end is on top. The room above a site is the mean distance to the inhibitors' nearest heavy atom from points 1.5, 3 and 4.5 Å above it, each counted up to 6 Å. Positions are those of the precursor and the atoms that hold it, with the vacuum along +z.", "rates": "Rates are by transition-state theory, from each named method's energies on r²SCAN+rVV10's structures, with a value for each temperature. The spread is the range of the methods' logarithms. rev-vdW-DF2 and optB88-vdW are close kin, so their agreement shows little. Gases are ideal, with their translation, rigid rotation, symmetry number and spin. Vibrations from the clean face are r²SCAN+rVV10's harmonic ones for the same sort of state without the inhibitor, so they leave out any entropy that crowding takes. Estimated vibrations come from a rule of ours, which turns a gas's rigid motions into soft vibrations and is fitted to calculated ones, so their prefactors are only typical ones. On 919 calculated states, most of them outside that fit, it misses the free energy's thermal part by 12% on average (about 13-fold in a rate at 280 °C), and by far more with bulky ligands, so it's shifted to match a like calculated state where there is one. Every site is taken to cover 0.2 nm², to match the calculated one, to ignore its neighbours and to trap each molecule that strikes it while it's empty. Desorption follows from that by detailed balance. “At once” marks a constant over kT/h, about 10¹³ s⁻¹, where this theory fails and no spread is given. A reaction's rate is how fast an unreacted site is converted for good, if that were its only reaction. A product can fall back until its by-product leaves, or until a further step uses it up, which is assumed to take a second. Only the time that a site spends unreacted is counted, so a rate can exceed that step's. The rate includes the wait for a molecule, so it can't exceed the collisions, and methods that all reach that limit may still differ on the barrier. Tunnelling, other conformers and a weakly bound molecule's free gliding are left out, so the spread isn't the whole error. These are single steps on an ideal face, and not rates of growth."}, "known_errors": ["This method's transition states missed our check against measurements: r²SCAN+rVV10 put 18 of 19, mostly of small molecules on silicon and metals, lower against the gas than experiments do, and was off by 0.38 eV on average (76% of their mean size, or 3.7 decades in a rate at 250 °C), and rev-vdW-DF2 by 0.30 eV (59%). A second check judged r²SCAN+rVV10's mean errors by pass marks that we fixed beforehand. Its measurements are mostly of small molecules, and its desorptions mostly of weakly bound ones, near 200 K. The 55 free-energy barriers to desorption from metals were 22% off, mostly too high, which passes, but is no better than guessing one value for all (rev-vdW-DF2 was 30% off, mostly too low, and misses). Without Au and Ag r²SCAN+rVV10's error is 32%, which would miss. The 31 on bare oxides and graphite were 18% off, which passes (rev-vdW-DF2 was 29% off, and misses). The 20 prefactors of desorption were 1.5 decades off, mostly too high, which only just passes, but is no better than guessing one value for all. The 16 free-energy barriers to a first reaction on metals were 26% off, mostly too low, which misses (rev-vdW-DF2 was 26% off, mostly too low, and misses). The 14 free-energy barriers to a layer's decomposition on metals were 51% off, mostly too high, which misses, and is no better than guessing one value for all (rev-vdW-DF2 was 50% off, and misses). The worst was four times too high, in a perfect layer that left its fragments no free site, and 3 more layers gave no value. The 10 chances that a precursor reacts at a collision were 4.2 decades off, too high in 8, which misses, and is no better than guessing one value for all (rev-vdW-DF2 was 4.0 decades off, too high in 8, and misses). About half of those references are our estimates from the dose that saturates a face, whereas the calculation is for its best site. The 12 chances that H₂ or CH₄ reacts at a collision with a metal were 1.6 decades off, too high in 12, which passes (rev-vdW-DF2 was 1.0 decades off, too high in 10, and passes). The 43 full layers' densities were 27% off, which misses. On metals the outcome was right for 42 of 43 molecules that react on heating, and 18 of 27 that leave whole, which misses. Another 5 of its slowest cases hadn't ended. No rate was checked for a precursor of Mo, Ru or Hf, on a native oxide, or for any precursor on a layer.", "The layer is one packing in a small periodic cell, on an ideal slab, and a missing molecule repeats in every cell. A real layer has a range of gaps, and boundaries and dirt, and can spread aside to make room. A co-reactant can also change it, as by hydrolysing a silane's remaining ligands. So these numbers don't say whether a real film grows. No barrier in a layer has been checked against a measurement.", "Forty cases on layers were searched again, from another seed and with twice the effort. In r²SCAN+rVV10, 76 bound states moved by 0.06 eV on average (5% of the binding), and three were lower by 0.2 to 0.9 eV. 126 reactions' tops moved by 0.15 eV (13% of their mean distance from the gas's level): 12 were lower by 0.2 to 1.3 eV, and 14 higher by 0.2 to 1.0. So the fastest rate at 250 °C moved over a hundredfold on 17 of 75 faces. Both searches share their potentials and their rules for sites, and can miss the same path.", "Outside the rates, energies are electronic ones, extrapolated to no smearing, with no zero-point, thermal or entropy terms and no spin–orbit coupling. They hold for this slab and coverage, and the slab's size wasn't varied for this case.", "These are calculated steps on ideal slabs, and no forecast of whether or where a film grows, even where the methods agree. A rule that we built on such steps called 22 of 50 published cases of selective deposition rightly (44%), where always saying “no selectivity” gets 25."], "on_the_full_layer": {"the_layer_alone": {"room_above_the_roomiest_site_Å": 3.5, "gap_eV": {"r²SCAN+rVV10": 1.34, "HSE06-D3(BJ)": 2.43}, "band_edges_from_the_vacuum_eV": {"r²SCAN+rVV10": {"highest_filled": -5.0, "lowest_empty": -3.66}, "HSE06-D3(BJ)": {"highest_filled": -5.66, "lowest_empty": -3.23}}, "dipole_e_Å": 1.05}, "binding": {"value": {"quantity": "adsorption energy of the whole precursor, which is negative where it binds", "eV": {"r²SCAN+rVV10": -1.28, "HSE06-D3(BJ)": -1.46, "optB88-vdW": -1.22, "rev-vdW-DF2": -0.91}, "agreement": "The slab's 4 methods with dispersion agree on the sign, and span 0.55 eV, or 43% of r²SCAN+rVV10's value."}, "held_by": "bonding of its Hf to the face's O, bonding of its Cl to the face's Ti and hydrogen bonding of its Cl to the face's H", "shortest_distances_Å": {"its Cl to the face's Ti": 2.65, "its Hf to the face's O": 2.19}, "height_of_its_Hf_above_the_undisturbed_layer's_highest_heavy_atom_Å": -2.7, "bader_charge_of_the_bound_molecule_e": -0.04}, "reactions": [{"sort": "exchange of its Cl with the face's O–H", "equation": "O–H* + HfCl₄ → O–HfCl₃* + HCl"}, {"sort": "an attack across the Si–O bond that anchors the inhibitor", "equation": "O–[C₄H₁₂NSi]* + HfCl₄ → O–HfCl₃* + [C₄H₁₂NSi]Cl*", "outcome": "DFT converged a saddle, which in the learned potential leads from the whole precursor to the products. On the way in between the inhibitors, the potential found no hump that lay above both its own top of the reaction and a level 1.1 eV under the gas.", "values": [{"quantity": "energy of the saddle, from the layer and the gas apart", "eV": {"r²SCAN+rVV10": -0.26, "HSE06-D3(BJ)": -0.4, "optB88-vdW": -0.29, "rev-vdW-DF2": 0.0}, "agreement": "The slab's 4 methods with dispersion span 0.40 eV, or 154% of r²SCAN+rVV10's value."}, {"quantity": "barrier, from the bound precursor to the saddle", "eV": {"r²SCAN+rVV10": 1.03, "HSE06-D3(BJ)": 1.06, "optB88-vdW": 0.93, "rev-vdW-DF2": 0.92}, "agreement": "The slab's 4 methods with dispersion span 0.14 eV, or 14% of r²SCAN+rVV10's value."}, {"quantity": "reaction energy with all the products on the surface, from the layer and the gas apart", "eV": {"r²SCAN+rVV10": -0.82, "HSE06-D3(BJ)": -0.95, "optB88-vdW": -0.85, "rev-vdW-DF2": -0.52}, "agreement": "The slab's 4 methods with dispersion agree on the sign, and span 0.43 eV, or 52% of r²SCAN+rVV10's value."}], "states": [{"state": "the reaction's top", "energy_eV": -0.26, "lengths_Å": {"Si133–Cl170": 2.33, "Hf169–O113": 2.06, "Si133–O113": 2.04, "Hf169–Cl170": 2.66}, "height_of_its_Hf_above_the_undisturbed_layer's_highest_heavy_atom_Å": -2.8, "bonded_neighbours_Å": {"O113": "Ti100 1.89, Si133 2.04, Hf169 2.06", "Si133": "N143 1.80, C134 1.86, C138 1.89, O113 2.04, Cl170 2.33", "Hf169": "O113 2.06, O102 2.30, Cl171 2.36, Cl172 2.36, Cl173 2.38, Cl170 2.66", "Cl170": "Si133 2.33, Hf169 2.66"}, "bader_charges_e": {"O113": -1.33, "Si133": 2.98, "Hf169": 2.54, "Cl170": -0.72}, "gap_eV": {"r²SCAN+rVV10": 0.65, "HSE06-D3(BJ)": 1.72}, "dipole_e_Å": 0.51}, {"state": "the products on the surface", "energy_eV": -0.82, "lengths_Å": {"Si133–Cl170": 2.11, "Hf169–O113": 1.96, "Si133–O113": 3.17, "Hf169–Cl170": 2.99}, "height_of_its_Hf_above_the_undisturbed_layer's_highest_heavy_atom_Å": -2.9, "bonded_neighbours_Å": {"O113": "Ti100 1.81, Hf169 1.96", "Si133": "N143 1.78, C134 1.84, C138 1.85, Cl170 2.11", "Hf169": "O113 1.96, O102 2.30, Cl171 2.35, Cl172 2.37, Cl173 2.40, Cl170 2.99", "Cl170": "Si133 2.11, Hf169 2.99"}, "bader_charges_e": {"O113": -1.17, "Si133": 2.99, "Hf169": 2.54, "Cl170": -0.78}, "gap_eV": {"r²SCAN+rVV10": 0.79, "HSE06-D3(BJ)": 1.87}, "dipole_e_Å": 0.72}]}], "not_searched": ["The clean face's reaction HfCl₄ → HfCl₃* + Cl* wasn't searched here."], "rates": {"celsius": [150, 250, 350], "gas_pressure_Pa": 10, "log10_collisions_with_a_site_per_second": [4.2, 4.1, 4.1], "the_whole_molecule": {"vibrations": "estimated", "entropy_of_adsorption_J_per_mol_K_at_250_C_and_1_bar": -190, "desorption": {"log10_prefactor_per_second_at_250_C": 17.8, "arrhenius_activation_energy_eV_at_250_C": {"r²SCAN+rVV10": 1.28, "rev-vdW-DF2": 0.91, "optB88-vdW": 1.22, "HSE06-D3(BJ)": 1.45}, "log10_rate_constant_per_second": {"r²SCAN+rVV10": [2.6, 5.5, 7.5], "rev-vdW-DF2": [7.0, 9.1, 10.5], "optB88-vdW": [3.3, 6.1, 8.0], "HSE06-D3(BJ)": [0.5, 3.8, 6.1], "spread": [6.5, 5.3, 4.4]}}, "log10_share_of_sites_taken_if_it_did_not_react": {"r²SCAN+rVV10": [0.0, -1.4, -3.4], "rev-vdW-DF2": [-2.8, -5.0, -6.4], "optB88-vdW": [-0.1, -2.0, -3.9], "HSE06-D3(BJ)": [0.0, -0.2, -2.0], "spread": [2.8, 4.8, 4.4]}}, "reactions": [{"equation": "O–H* + HfCl₄ → O–HfCl₃* + HCl"}, {"equation": "O–[C₄H₁₂NSi]* + HfCl₄ → O–HfCl₃* + [C₄H₁₂NSi]Cl*, where the inhibitor's group is in square brackets", "note": "By r²SCAN+rVV10 at 150 °C its product mostly falls back, so its rate rests on the assumed further step, and would be higher if that is quicker.", "vibrations": "estimated", "over_its_transition_state_from_the_bound_molecule": {"log10_prefactor_per_second_at_250_C": 13.1, "log10_rate_constant_per_second": {"r²SCAN+rVV10": [0.4, 2.8, 4.5], "rev-vdW-DF2": [1.7, 3.9, 5.3], "optB88-vdW": [1.5, 3.7, 5.2], "HSE06-D3(BJ)": [0.0, 2.5, 4.2], "spread": [1.7, 1.4, 1.1]}}, "log10_rate_per_site_per_second_if_it_were_the_only_reaction": {"r²SCAN+rVV10": [-5.6, -5.9, -7.2], "rev-vdW-DF2": [-7.5, -8.7, -9.6], "optB88-vdW": [-4.5, -5.6, -6.9], "HSE06-D3(BJ)": [-6.0, -5.0, -6.1], "spread": [3.0, 3.7, 3.5]}}]}}, "on_the_layer_with_one_molecule_missing": {"the_layer_alone": {"room_above_the_roomiest_site_Å": 5.4, "gap_eV": {"r²SCAN+rVV10": 1.35, "HSE06-D3(BJ)": 2.41}, "band_edges_from_the_vacuum_eV": {"r²SCAN+rVV10": {"highest_filled": -5.18, "lowest_empty": -3.83}, "HSE06-D3(BJ)": {"highest_filled": -5.81, "lowest_empty": -3.39}}, "dipole_e_Å": 0.92}, "binding": {"value": {"quantity": "adsorption energy of the whole precursor, which is negative where it binds", "eV": {"r²SCAN+rVV10": -1.71, "HSE06-D3(BJ)": -2.05, "optB88-vdW": -1.81, "rev-vdW-DF2": -1.52}, "agreement": "The slab's 4 methods with dispersion agree on the sign, and span 0.53 eV, or 31% of r²SCAN+rVV10's value."}, "held_by": "bonding of its Hf to the face's O and hydrogen bonding of its Cl to the face's H", "shortest_distances_Å": {"its Cl to the face's H": 2.0, "its Hf to the face's O": 2.1}, "height_of_its_Hf_above_the_undisturbed_layer's_highest_heavy_atom_Å": -1.7, "bader_charge_of_the_bound_molecule_e": -0.11, "changes_among_the_surface's_own_bonds": "Ti28–O111 and O42–Ti49 parted"}, "reactions": [{"sort": "exchange of its Cl with the face's O–H", "equation": "O–H* + HfCl₄ → O–HfCl₃* + HCl"}, {"sort": "an attack across the Si–O bond that anchors the inhibitor", "equation": "O–[C₄H₁₂NSi]* + HfCl₄ → O–HfCl₃* + [C₄H₁₂NSi]Cl*", "outcome": "DFT converged a saddle, which in the learned potential leads from the whole precursor to the products.", "doubts": ["Its way in between the inhibitors wasn't followed all the way from the gas, and may have a higher point."], "values": [{"quantity": "energy of the saddle, from the layer and the gas apart", "eV": {"r²SCAN+rVV10": -0.27, "HSE06-D3(BJ)": -0.39, "optB88-vdW": -0.28, "rev-vdW-DF2": -0.03}, "agreement": "The slab's 4 methods with dispersion agree on the sign, and span 0.36 eV, or 133% of r²SCAN+rVV10's value."}, {"quantity": "barrier, from the bound precursor to the saddle", "eV": {"r²SCAN+rVV10": 1.44, "HSE06-D3(BJ)": 1.66, "optB88-vdW": 1.54, "rev-vdW-DF2": 1.49}, "agreement": "The slab's 4 methods with dispersion span 0.22 eV, or 15% of r²SCAN+rVV10's value."}, {"quantity": "reaction energy with all the products on the surface, from the layer and the gas apart", "eV": {"r²SCAN+rVV10": -0.85, "HSE06-D3(BJ)": -0.97, "optB88-vdW": -0.85, "rev-vdW-DF2": -0.58}, "agreement": "The slab's 4 methods with dispersion agree on the sign, and span 0.39 eV, or 46% of r²SCAN+rVV10's value."}], "states": [{"state": "the reaction's top", "energy_eV": -0.27, "lengths_Å": {"Si134–Cl153": 2.34, "Hf152–O114": 2.05, "Si134–O114": 2.08, "Hf152–Cl153": 2.64}, "height_of_its_Hf_above_the_undisturbed_layer's_highest_heavy_atom_Å": -1.7, "bonded_neighbours_Å": {"O114": "Ti100 1.89, Hf152 2.05, Si134 2.08", "Si134": "N144 1.80, C135 1.86, C139 1.88, O114 2.08, Cl153 2.34", "Hf152": "O114 2.05, O102 2.28, Cl155 2.36, Cl154 2.36, Cl156 2.41, Cl153 2.64", "Cl153": "Si134 2.34, Hf152 2.64"}, "bader_charges_e": {"O114": -1.32, "Si134": 2.96, "Hf152": 2.54, "Cl153": -0.71}, "gap_eV": {"r²SCAN+rVV10": 1.1, "HSE06-D3(BJ)": 2.16}, "dipole_e_Å": 0.4}, {"state": "the products on the surface", "energy_eV": -0.85, "lengths_Å": {"Si134–Cl153": 2.12, "Hf152–O114": 1.96, "Si134–O114": 3.2, "Hf152–Cl153": 2.93}, "height_of_its_Hf_above_the_undisturbed_layer's_highest_heavy_atom_Å": -1.8, "bonded_neighbours_Å": {"O114": "Ti100 1.81, Hf152 1.96", "Si134": "N144 1.78, C135 1.84, C139 1.85, Cl153 2.12", "Hf152": "O114 1.96, O102 2.29, Cl154 2.35, Cl155 2.37, Cl156 2.42, Cl153 2.93", "Cl153": "Si134 2.12, Hf152 2.93"}, "bader_charges_e": {"O114": -1.17, "Si134": 2.99, "Hf152": 2.54, "Cl153": -0.78}, "gap_eV": {"r²SCAN+rVV10": 1.13, "HSE06-D3(BJ)": 2.2}, "dipole_e_Å": 0.63}]}], "not_searched": ["The clean face's reaction HfCl₄ → HfCl₃* + Cl* wasn't searched here."], "rates": {"celsius": [150, 250, 350], "gas_pressure_Pa": 10, "log10_collisions_with_a_site_per_second": [4.2, 4.1, 4.1], "the_whole_molecule": {"vibrations": "estimated", "entropy_of_adsorption_J_per_mol_K_at_250_C_and_1_bar": -190, "desorption": {"log10_prefactor_per_second_at_250_C": 17.8, "arrhenius_activation_energy_eV_at_250_C": {"r²SCAN+rVV10": 1.7, "rev-vdW-DF2": 1.52, "optB88-vdW": 1.81, "HSE06-D3(BJ)": 2.05}, "log10_rate_constant_per_second": {"r²SCAN+rVV10": [-2.5, 1.4, 4.0], "rev-vdW-DF2": [-0.3, 3.2, 5.5], "optB88-vdW": [-3.7, 0.4, 3.2], "HSE06-D3(BJ)": [-6.6, -1.9, 1.2], "spread": [6.3, 5.1, 4.3]}}, "log10_share_of_sites_taken_if_it_did_not_react": {"r²SCAN+rVV10": [0.0, 0.0, -0.3], "rev-vdW-DF2": [0.0, 0.0, -1.5], "optB88-vdW": [0.0, 0.0, -0.1], "HSE06-D3(BJ)": [0.0, 0.0, 0.0], "spread": [0.0, 0.0, 1.5]}}, "reactions": [{"equation": "O–H* + HfCl₄ → O–HfCl₃* + HCl"}, {"equation": "O–[C₄H₁₂NSi]* + HfCl₄ → O–HfCl₃* + [C₄H₁₂NSi]Cl*, where the inhibitor's group is in square brackets", "note": "By r²SCAN+rVV10 at 150 °C its product mostly falls back, so its rate rests on the assumed further step, and would be higher if that is quicker.", "vibrations": "estimated", "over_its_transition_state_from_the_bound_molecule": {"log10_prefactor_per_second_at_250_C": 13.1, "log10_rate_constant_per_second": {"r²SCAN+rVV10": [-4.5, -1.2, 1.1], "rev-vdW-DF2": [-5.1, -1.7, 0.7], "optB88-vdW": [-5.7, -2.1, 0.3], "HSE06-D3(BJ)": [-7.2, -3.3, -0.7], "spread": [2.7, 2.1, 1.8]}}, "log10_rate_per_site_per_second_if_it_were_the_only_reaction": {"r²SCAN+rVV10": [-10.2, -8.3, -7.2], "rev-vdW-DF2": [-11.3, -9.2, -9.1], "optB88-vdW": [-11.5, -9.3, -7.9], "HSE06-D3(BJ)": [-12.9, -10.5, -8.8], "spread": [2.7, 2.2, 1.9]}}]}}, "notes_on_the_results": {"doubts": ["This is one patch of 1.5 nm² of one glass, whose sites differ from each other and from other patches'. It has a hollow about 5 Å deep. In r²SCAN+rVV10 its three water molecules gain 1.35, 1.05 and 0.44 eV in turn, so the last is too weakly bound to stay even in moist air, and the second would probably desorb in a hot, dry reactor."]}, "run_times": ["annealing of the layer with the learned potential PET-MAD and D3(BJ), 2 runs (151 to 168 atoms): 667 to 704 s each on 16 vCPUs (AMD EPYC).", "search for the precursor's poses on the layer with the learned potential PET-MAD and D3(BJ), 2 runs (156 to 173 atoms): 429 to 697 s each on 16 vCPUs (AMD EPYC, Intel Xeon).", "search for the precursor's reaction in the layer with the learned potential PET-MAD and D3(BJ), 4 runs (156 to 173 atoms): 1,608 to 2,832 s each on 16 vCPUs (AMD EPYC, Intel Xeon).", "r²SCAN+rVV10 relaxation of a molecule in the DFT code, with the learned potential PET-MAD choosing the steps, 2 runs (2 to 5 atoms): 15 to 19 s each on 8 vCPUs (AMD EPYC).", "r²SCAN+rVV10 single point of a molecule in the DFT code, with a search for lower electronic states, 2 runs (2 to 5 atoms): 16 to 35 s each on 8 vCPUs (AMD EPYC).", "r²SCAN+rVV10 relaxation, with the learned potential PET-MAD choosing the steps, 14 runs (151 to 173 atoms): 42 to 546 s each on 16 vCPUs (AMD EPYC, Intel Xeon).", "anneals by molecular dynamics, and relaxations with a learned potential, and not DFT, 8 runs (156 to 173 atoms): 59 to 181 s each on one shared H100.", "r²SCAN+rVV10 single point, with a search for lower electronic states, 12 runs (151 to 173 atoms): 128 to 435 s each on 16 vCPUs (AMD EPYC, Intel Xeon).", "r²SCAN+rVV10 held relaxation, with the learned potential PET-MAD choosing the steps, 2 runs (173 atoms): 89 to 409 s each on 16 vCPUs (AMD EPYC, Intel Xeon).", "r²SCAN+rVV10 search for a saddle in the DFT code, with the learned potential PET-MAD choosing the steps, 5 runs (156 to 173 atoms): 157 to 887 s each on 16 vCPUs (AMD EPYC, Intel Xeon).", "rev-vdW-DF2 single point, with a search for lower electronic states, 2 runs (151 to 168 atoms): 123 to 127 s each on 16 vCPUs (AMD EPYC).", "optB88-vdW single point, with a search for lower electronic states, 2 runs (151 to 168 atoms): 82 to 105 s each on 16 vCPUs (AMD EPYC).", "HSE06-D3(BJ) single point, with a search for lower electronic states (168 atoms): 24 s on one H100.", "rev-vdW-DF2 single point of a molecule in the DFT code, with a search for lower electronic states, 2 runs (2 to 5 atoms): 15 to 25 s each on 8 vCPUs (AMD EPYC).", "optB88-vdW single point of a molecule in the DFT code, with a search for lower electronic states, 2 runs (2 to 5 atoms): 11 to 25 s each on 8 vCPUs (AMD EPYC).", "HSE06-D3(BJ) single point of a molecule in the DFT code, with a search for lower electronic states, 2 runs (2 to 5 atoms): 14 to 31 s each on 8 vCPUs (AMD EPYC).", "rev-vdW-DF2 single points on 5 structures in the DFT code, with a search for lower electronic states, 2 runs (156 to 173 atoms): 1,270 to 2,048 s each on 16 vCPUs (Intel Xeon).", "optB88-vdW single points on 5 structures in the DFT code, with a search for lower electronic states, 2 runs (156 to 173 atoms): 655 to 999 s each on 16 vCPUs (Intel Xeon).", "HSE06-D3(BJ) single points on 5 structures in the DFT code, with a search for lower electronic states, 2 runs (156 to 173 atoms): 125 to 144 s each on one H100.", "HSE06-D3(BJ) single point, with a search for lower electronic states (151 atoms): 25 s on one H200."]}